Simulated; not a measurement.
{"formula": "CdSiP2", "space_group": "I-42d", "property": "an insulator's gap by self-consistent GW, the same whatever the starting functional", "method": {"name": "QSGW, starting from the crystal as relaxed in r²SCAN", "program": "VASP 6.6.1; our DFT code", "as_run": ["QSGW, by VASP on top of our DFT code's G₀W₀, on the structure that r²SCAN relaxed in our DFT code, without spin–orbit coupling or phonons. Starting from HSE06, the levels and orbitals are iterated in both G and the screening."], "by_quantity": ["band gap, least direct gap: QSGW"], "in_general": "Quasiparticle self-consistent GW iterates the levels and orbitals until they reproduce themselves, so it doesn't depend on the starting functional. Its screening lacks the attraction between electrons and holes and is too weak, so its gaps were 0.55 eV wider than measured ones on average over 154 crystals (Großmann and colleagues, 2025). Spin–orbit coupling and phonons, which both narrow gaps, are left out. Our DFT code calculates the first step and VASP the further cycles. Our own scripts extrapolate the first step in plane waves and k-points, add the cycles' change, corrected for their coarse mesh, and interpolate onto denser bands."}, "notes": ["QSGW, by VASP on top of our DFT code's G₀W₀, on the structure that r²SCAN relaxed in our DFT code, without spin–orbit coupling or phonons. Starting from HSE06, the levels and orbitals are iterated in both G and the screening."], "values": {"band_gap_by_QSGW_in_eV": 2.43, "least_direct_gap_by_QSGW_in_eV": 2.43}, "structure": {"cell": {"a": 5.696, "c": 10.476}, "sites": [["Cd", "4a", 0, 0, 0], ["Si", "4b", 0, 0, 0.5], ["P", "8d", 0.2963, 0.25, 0.125]], "relaxed_in": "r²SCAN", "starting_structure": "a calculated one from the Open Quantum Materials Database"}, "notes_on_the_results": {"notes": ["Band gap by QSGW: 2.43 eV, direct, at Γ.", "Between the two edge states HSE06 gives a gap of 2.01 eV, one step of GW from it gives 2.33 and QSGW gives 2.43."], "on_the_method": {"caveats": ["The numerical error is about ±0.10 eV, its largest part from the first step's extrapolations."], "uncertainty_of_the_calculation": {"band gap": "0.1 eV"}}}, "run_times": {"this_calculation": ["Our DFT code, G₀W₀@HSE06 quasiparticle energies with their ground state, 2 runs (8 atoms, 420 bands, 100 eV screening cutoff): 4.0 min (16 k-points) and 7.7 min (32 k-points) on 4 vCPUs (Intel Xeon).", "Our DFT code, G₀W₀@r²SCAN quasiparticle energies with their ground state, 4 runs (8 atoms, 4 k-points): from 26 s (420 bands, 100 eV screening cutoff) to 8.5 min (1,652 bands, 260 eV screening cutoff) on 4 vCPUs (Intel Xeon), summing to 12 min.", "Our DFT code, r²SCAN single point with band energies (8 atoms, 75 k-points, bands at 5 k-points): 7 s on 4 vCPUs (Intel Xeon)."]}}